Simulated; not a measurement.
{"formula": "Zn3AsI3", "space_group": "Pm", "property": "spin–orbit splittings at the band edges", "method": {"name": "r²SCAN with spin–orbit coupling", "program": "dft", "known_error": "In our tests on 11 semiconductors with no atom heavier than tellurium, r²SCAN's split-off energies were typically 5% under the measured ones (in Carrier and Wei, arXiv:cond-mat/0403409), while its gaps are usually too narrow, and its spin splittings have had only one test against measurement (Sakano et al., arXiv:1205.3005)."}, "notes": ["The bands, and so the gap, were made self-consistent with spin–orbit coupling, with no atom moved.", "Coordinates of k are in the reciprocal axes of the conventional cell.", "The remaining notes are on the crystal's structure and ground state.", "The gap in r²SCAN+rVV10 is typically 20 to 30% too narrow, by our tests."], "values": {"r²SCAN_gap_without_the_coupling_eV": 2.05, "r²SCAN_gap_with_the_coupling_eV": 1.97, "valence_top_at": "near k = (0, 0.01, 0)", "conduction_bottom_at": "near k = (0, 0.01, 0)", "valence_spin_splitting_meV": 6, "valence_spin_splitting_coefficient_α_eV_Å": 0.36, "conduction_spin_splitting_meV": 3, "conduction_spin_splitting_coefficient_α_eV_Å": 0.26}, "structure": {"cell": {"a": 6.934, "b": 4.19, "c": 7.312, "beta": 90.12}, "sites": [["Zn", "1a", 0, 0, 0], ["Zn", "1a", 0.4688, 0, 0.7313], ["Zn", "1b", 0.0285, 0.5, 0.5795], ["As", "1a", 0.1281, 0, 0.7004], ["I", "1a", 0.6268, 0, 0.056], ["I", "1b", 0.1311, 0.5, 0.2069], ["I", "1b", 0.6295, 0.5, 0.5436]], "relaxed_in": "r²SCAN+rVV10", "starting_structure": "a calculated one, made by putting other elements into a structure from the Materials Project or the Crystallography Open Database and relaxing it with the learned potential PET-OMat"}, "ground_state": {"method": "r²SCAN+rVV10", "program": "dft", "energy_above_hull_meV_per_atom": 0, "magnetic_order": "none"}, "notes_on_the_results": {"notes": ["Without the coupling, neither edge is a threefold level that lies clear of the other bands, so no split-off energy is given.", "Spins at the valence edge: the band's two branches lie 5.7 meV apart. The edge lies 0.008 Å⁻¹ from Γ, where time reversal makes them meet, and 1.2 meV higher than the band there. Near Γ they part by 2αk, with a linear coefficient α of 0.36 eV Å along [0 1 0], 0.06 roughly along [1 0 −1], and next to nothing at right angles to both. The spins keep mostly to one axis, along [3 0 −1]. Their component along it makes up 99% of their squared length, with each direction of k weighted by its splitting squared. Rashba's pattern makes up 59% of the spins' squared length, with the same weights.", "Spins at the conduction edge: the band's two branches lie 3.4 meV apart. The edge lies 0.008 Å⁻¹ from Γ, where time reversal makes them meet, and under 1 meV lower than the band there. Near Γ they part by 2αk, with a linear coefficient α of 0.26 eV Å roughly along [1 0 −3], 0.22 along [0 1 0], and next to nothing at right angles to both. The spins circle round the point at right angles to k, in Rashba's pattern. Their component along any one axis makes up at most 60% of their squared length, with each direction of k weighted by its splitting squared. Rashba's pattern makes up 98% of the spins' squared length, with the same weights."]}, "run_times": {"this_property": ["r²SCAN single point, 2 runs (7 atoms): 7 s (48 k-points) and 18 s (180 k-points) on 4 vCPUs (Intel Xeon).", "r²SCAN single point with band energies, 2 runs (7 atoms, 48 k-points): 14 s (bands at 5 k-points) and 28 s (bands at 92 k-points) on 4 vCPUs (Intel Xeon).", "r²SCAN+SOC single point with band energies (7 atoms, 48 k-points, with a search for the band edges over many further k-points): 34 s on 16 vCPUs (Intel Xeon).", "Together these used 14 vCPU-minutes."]}}